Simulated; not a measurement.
{"formula": "Li3(NH)(NH2)", "space_group": "Pm", "property": "refractive index and optical absorption", "method": {"name": "r²SCAN by independent particles, moved to HSE06's gap, without excitons, local fields, phonons or spin–orbit coupling", "program": "dft", "known_error": "In our tests on 54 crystals with direct gaps over 1.2 eV, it missed the refractive index measured below the gap by 3% on average, while Abbe numbers were about a quarter too high, and absorption near the edge was often only half the measured."}, "notes": ["The onsets share the error of HSE06's gap. In our tests on 150 semiconductors to which it gave 1 to 4 eV, HSE06 missed the measured gap by 0.3 eV on average, and was up to about 1 eV too narrow in ionic ones.", "The remaining notes are on the crystal's structure and ground state.", "The gap in r²SCAN is typically 20 to 30% too narrow, by our tests."], "structure": {"cell": {"a": 3.689, "b": 3.401, "c": 5.17, "beta": 89.65}, "sites": [["Li", "1a", 0, 0, 0], ["Li", "1a", 0.1625, 0, 0.5655], ["Li", "1b", 0.5069, 0.5, 0.9179], ["N", "1a", 0.4734, 0, 0.213], ["N", "1b", 0.0298, 0.5, 0.7685], ["H", "1b", 0.8618, 0.5, 0.6101], ["H", "2c", 0.5776, 0.2315, 0.3139]], "relaxed_in": "r²SCAN", "starting_structure": "a calculated one from the Materials Project"}, "values": {"refractive_index_at_long_wavelengths": 1.72, "electronic_permittivity": 2.94, "refractive_index_at_589_nm": 1.76, "refractive_index_at_589_nm_by_polarisation": {"along b": 1.72, "at 20° from c": 1.75, "at 20° from a": 1.8}, "birefringence_at_long_wavelengths": 0.06, "birefringence_at_589_nm": 0.08, "abbe_number": 24, "onset_of_direct_absorption_at_1_per_μm_eV": 3.48, "onset_above_band_gap_eV": 0.18, "onset_of_direct_absorption_at_10_per_μm_eV": 5.04, "direct_absorption_at_589_nm_per_μm": 0, "efficiency_of_an_ideal_solar_cell_0.5_μm_thick_by_direct_absorption_percent": 1.2}, "ground_state": {"method": "r²SCAN", "program": "dft", "energy_above_hull_meV_per_atom": 22, "magnetic_order": "none"}, "notes_on_the_results": {"notes": ["Every transition is moved up by 0.86 eV, which makes the least direct gap 3.46 eV, as in HSE06. The band gap in HSE06 is 3.31 eV, and without phonons nothing is absorbed between the two.", "The transition across r²SCAN's least direct gap, at Γ, is allowed: its Kane energy 2|p|²/m is 1.57 eV, as a mean over polarisations. That is summed over the 2 transitions within about 0.03 eV of the lowest.", "Some polarisation reaches 1 per μm at 3.46 eV, and at 4.63 eV all of them do, a spread of 1.17 eV. The first polarisation lies at 44° from c and the last at 43° from c, 87° apart.", "Up to 10 eV, the mean ε₂, smoothed by 0.1 eV, has a peak of 3.8 at 9.2 eV."]}, "run_times": {"this_property": ["HSE06 single point with band energies (8 atoms, 168 k-points, bands at 3 k-points): 8 s on 16 vCPUs (AMD EPYC).", "r²SCAN single point with independent-particle optics (8 atoms, 240 k-points, 120-point k-mesh for the optics, 30 bands, k·p interpolation between the k-points): 26 s on 4 vCPUs (Intel Xeon).", "r²SCAN single point with independent-particle optics (8 atoms, 240 k-points, 1 k-point for the optics, 12 empty bands): 9 s on 4 vCPUs (Intel Xeon).", "Together these used 4.5 vCPU-minutes."]}}